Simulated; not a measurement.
{"formula": "Ca3In2Cl8", "space_group": "C2/m", "property": "orbital make-up of the electronic states", "method": {"name": "r²SCAN+rVV10, with Löwdin's projections of the states", "program": "our DFT code", "known_error": "In our tests on 61 crystals, our DFT code and VASP agreed within 0.05 eV on a centre and 1 point on a share nine times in ten, but another choice of orbitals often changes a share by 10 to 60% of itself, and typically moves a centre by 0.1 eV, or by 0.3 for an early metal's d and 0.7 for a metal's p."}, "notes": ["Our DFT code projects the states on free atoms' orbitals, made orthogonal by Löwdin's method, and our own script averages over energy, so counts and shares are approximate.", "A shell's centre is the mean energy of the middle 80% of its filled states, over all its element's atoms, and its marks are the means around their 10% and 90% points. Its count includes its share of the bonds, so a formally empty shell has one too.", "Energies are from the valence-band top, and states are counted down to −17 eV. A shell may have gaps between its marks, so its centre is a mean and needn't be a level. Weight in a distant band can pull a mark far out, and the centre too.", "The shares of the highest filled and the lowest empty state are means over any states that are degenerate with them. Those within 0.3 eV can differ, since a flatter band nearby can outweigh that state.", "The rest of the states lies in shells that aren't named, such as most elements' outer s, or in no orbital, as between the atoms. Most metals' empty p shells aren't projected on, so their neighbours' counts and shares take in part of that weight.", "The empty d shell of Ca is projected on for the shares, and not for the counts.", "The d shell of Ca is wide enough to take in part of the neighbours' states, so its weight in the filled states can be too high.", "These states are calculated without spin–orbit coupling, which would split In 5p.", "The remaining notes are on the crystal's structure and ground state.", "The gap of a halide in r²SCAN+rVV10 is typically 25 to 35% too narrow, by our tests."], "structure": {"cell": {"a": 15.211, "b": 8.096, "c": 7.003, "beta": 108.58}, "sites": [["Ca", "2a", 0, 0, 0], ["Ca", "4h", 0, 0.2577, 0.5], ["In", "4i", 0.2768, 0, 0.8416], ["Cl", "4i", 0.1, 0, 0.403], ["Cl", "4i", 0.388, 0, 0.5511], ["Cl", "8j", 0.1038, 0.2341, 0.8959]], "relaxed_in": "r²SCAN+rVV10", "starting_structure": "a calculated one from the Alexandria database"}, "values": {"filled_shells": {"In 5s": {"electrons_per_atom": 2.0, "centre_eV": -1.67, "lower_mark_eV": -4.1, "upper_mark_eV": -0.1}, "In 5p": {"electrons_per_atom": 0.7, "centre_eV": null, "lower_mark_eV": null, "upper_mark_eV": -2.1}, "Cl 3p": {"electrons_per_atom": 5.7, "centre_eV": -2.51, "lower_mark_eV": -3.5, "upper_mark_eV": -1.6}}, "shares_within_0.3_eV_of_the_valence_band_top_percent": {"In 5s": 55, "Cl 3p": 39, "Ca 3d": 3, "In 5p": 1, "the rest": 3}, "shares_within_0.3_eV_of_the_conduction_band_bottom_percent": {"In 5p": 74, "Ca 3d": 9, "Cl 3p": 5, "the rest": 12}, "shares_of_the_highest_filled_state_percent": {"In 5s": 55, "Cl 3p": 41, "Ca 3d": 2, "In 5p": 1, "the rest": 2}, "shares_of_the_lowest_empty_state_percent": {"In 5p": 74, "Ca 3d": 9, "Cl 3p": 5, "the rest": 12}}, "ground_state": {"method": "r²SCAN+rVV10", "program": "our DFT code", "energy_above_hull_meV_per_atom": 49, "magnetic_order": "none"}, "notes_on_the_results": {"notes": ["Part of In 5p lies far down, among the s bands, which pull its lower mark down to −14.6 eV, and can pull its centre too, which comes out at −4.96 eV, so neither is given as a value."]}, "run_times": {"this_property": ["Our DFT code, r²SCAN+rVV10 single point with density of states, 2 runs (13 atoms, 4×4×4 k-mesh, 576-point k-mesh for the density of states): 24 to 29 s each on 16 vCPUs (AMD EPYC).", "Of these, the runs added for the analysis of the shells (methods run: r²SCAN+rVV10) used 7.7 vCPU-minutes.", "Of these, the runs added for the analysis of the band edges (methods run: r²SCAN+rVV10) used 6.4 vCPU-minutes.", "A calculation may also rest on runs that weren't added for it."]}}